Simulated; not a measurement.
{"title": "Mo dissolved in Cu", "series": ["Guests in Cu, on the host's site", "Mo in elemental metals, on the host's site"], "method": "Plane-wave PAW DFT in our DFT code, in a neutral periodic cell of the ideal crystal, of fixed size, at 0 K, with no zero-point energy or spin–orbit coupling. The learned potential PET-MAD-S 1.6 proposed starting structures, and gives none of the values. r²SCAN relaxed them with quicker settings: a 2×2×2 k-mesh, a smearing of 0.2 eV, coarser grids, larger cores for a host's late metals, and plane waves that fade out around 390 eV. r²SCAN's energies are single points at those structures, on a 6×6×6 mesh (interpolated from a coarser one) with that cutoff at 450 eV and a search for lower electronic and magnetic states, and are extrapolated from a smearing of 0.1 eV to none. PBEsol, RPBE and optB86b-vdW gave single points on the coarse mesh, with spin only where r²SCAN has moments and with those structures stretched to each one's own lattice, and take r²SCAN's correction for the mesh.", "definitions": "A solution energy is that of putting one guest atom in the crystal, and is positive where that costs energy. The guest comes from body-centred cubic Mo. A removed host atom joins the host. A relaxation volume is by how much the defect would swell a free crystal, from the cell's pressure. The strain energy is roughly what that swelling would take off the solution energy, and hasn't been taken off. A route's highest saddle includes the making of any vacancy, and so is its activation energy in equilibrium, along its easiest direction. Routes and sites that aren't listed aren't compared, and may be lower.", "known_errors": "These solution energies haven't been checked against measurements. In metals, solutes' activation energies by vacancies were on average 6% off the measured ones, and their differences 74%. That misses our mark for the differences. In tests, a final mesh 1.6 times as dense moved 9 solution energies by 0.03 eV on average (0.9% of their size, and 0.06 eV at most). Cells of twice the size moved 15 solution energies by 0.05 eV on average (1.4% of their size, and 0.19 eV at most). VASP in our DFT code's place moved 9 solution energies by 0.01 eV on average (0.3% of their size, and 0.03 eV at most).", "host": {"name": "Cu", "structure": "face-centred cubic", "space_group": "Fm-3m (225)", "r²SCAN lattice constants, Å": [3.576, 3.576, 3.576], "r²SCAN bulk modulus, GPa": 162, "supercell": "108 sites, at least 10.73 Å from their images"}, "sites": {"on the Cu site": {"solution energy, eV": {"r²SCAN": 1.91, "PBEsol": 1.84, "RPBE": 1.82, "optB86b-vdW": 1.8}, "agreement": "r²SCAN, PBEsol, RPBE and optB86b-vdW put it from 1.80 to 1.91 eV, a spread of 6% of r²SCAN's value.", "in r²SCAN": {"guest's nearest atoms' distances, Å": {"Cu": [2.57, 2.57, 2.57, 2.57, 2.57, 2.57, 2.57, 2.57, 2.57, 2.57, 2.57, 2.57]}, "guest's Bader charge, e": 0.59, "guest's Bader volume, Å³": 14.1, "guest's moment, μB": 0.0, "relaxation volume, Å³": 5.7, "those distances in the perfect crystal, Å": {"Cu": [2.53, 2.53, 2.53, 2.53, 2.53, 2.53, 2.53, 2.53, 2.53, 2.53, 2.53, 2.53]}, "guest's distance from the site, Å": 0.0, "largest move of a host atom, Å": 0.05, "strain energy of the fixed cell, eV": 0.01, "atoms around the guest (x y z from it, Å)": "Cu -1.82 -1.82 0.00; Cu 0.00 -1.82 -1.82; Cu 1.82 -1.82 0.00; Cu -1.82 0.00 -1.82; Cu -1.82 0.00 1.82; Cu 0.00 -1.82 1.82; Cu -1.82 1.82 0.00; Cu 1.82 0.00 -1.82; Cu 1.82 0.00 1.82; Cu 0.00 1.82 -1.82; Cu 0.00 1.82 1.82; Cu 1.82 1.82 0.00"}}}, "compared": {"each route's highest saddle over the guest on its lowest site, eV": {"by vacancies": {"r²SCAN": 1.96, "PBEsol": 2.14, "RPBE": 1.82, "optB86b-vdW": 2.0}}}, "run_times": ["r²SCAN relaxation of the perfect supercell, in our DFT code (108 atoms): 44 s on 16 vCPUs (AMD EPYC).", "r²SCAN single points at the full cutoff, on the fine mesh with a search for lower electronic states, and on the coarse mesh, in our DFT code (108 atoms): 1,082 s on 16 vCPUs (AMD EPYC).", "single points in PBEsol, RPBE, optB86b-vdW, in our DFT code, 2 runs (108 atoms): 160 to 296 s each on 8 vCPUs (AMD EPYC).", "relaxations of a reference crystal or molecule in each functional, in our DFT code, 4 runs (1 atoms): 5 to 11 s each on 8 vCPUs (AMD EPYC).", "a search for single sites' forms with the learned potential PET-MAD-S 1.6, which only proposes structures (108 atoms): 120 s on 4 vCPUs (AMD EPYC).", "r²SCAN relaxations of one site, in our DFT code (108 atoms): 341 s on 8 vCPUs (AMD EPYC).", "r²SCAN single points at the full cutoff, on the fine mesh with a search for lower electronic states, and on the coarse mesh, in our DFT code (108 atoms): 1,039 s on 32 vCPUs (AMD EPYC)."]}